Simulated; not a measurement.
{"step": "Mo(NH)(CO)* → MoN(CO)* + H*", "face": "β-Mo₂N(001)", "about": "Part of a network of reactions for the thermal atomic layer deposition of Mo2N on itself. The slab was cut from the crystal at rev-vdW-DF2's lattice (a = 4.244, c = 7.987 Å), and is 10.3 Å thick, with its lowest 67% of atoms held and Mo and N outermost. In rev-vdW-DF2 it had the lowest surface energy of 12 endings with the film's own formula, of 8 low-index faces that aren't polar, each in its smallest cell. In rev-vdW-DF2's tests of this slab with Cl, CO and an adatom, a finer k-mesh than the energies' moved an energy of adsorption by up to 0.03 eV (1.3%), a wider cell (where the site was the same) by 0.01 eV (0.4%), and more held layers by 0.01 eV (0.6%), where the percentages are of those energies' mean size. In rev-vdW-DF2 3.5% of the bulk crystal's phonon modes are imaginary, down to 125i cm⁻¹, so it may distort, though this slab didn't. By that functional's static energies this ending would take up more N wherever the film is stable, so a lone fragment here binds to a face that would probably be partly covered. Vibrations are taken on a rigid slab, so by the reduced mass the stretch of a bond to one of its N, other than H's, can be a quarter or more too low. The film is taken to be this form of the crystal, though it may grow in another, or be amorphous.", "method": "Plane-wave PAW DFT in our DFT code. rev-vdW-DF2 made the structures and vibrations, from starts that learned potentials proposed, and r²SCAN+rVV10, optB88-vdW and RPBE are single points on those structures. optB88-vdW is close kin to rev-vdW-DF2, so their agreement shows little, and RPBE has no dispersion, so it binds large fragments too weakly. A star marks what is adsorbed. Each fragment is alone in its cell on a clean face, where a film that grows is crowded and rough. Energies are electronic, with no zero-point energy unless they say so. The slab is Mo72N36, with its lowest 72 atoms held, in a cell of 1.08 nm² by 25 Å, with a dipole correction. Its k-mesh is 2×2 shifted for structures and 3×3 shifted for energies, which are extrapolated from a Gaussian smearing of 0.2 eV. Each energy had a search for lower electronic states. rev-vdW-DF2's also tested for a magnet, and the other methods have spin only where it found one. Wavenumbers are with the slab held still, so by the reduced mass the stretch of a bond to one of its atoms is too low, by up to about half where that atom is much the lighter. Reactants and products are each at their lowest found, and apart, from runs that aren't among those timed here. Atoms count as bonded within 1.22 times the sum of their covalent radii plus 0.1 Å, and hollows of different stacking aren't told apart.", "search": "The learned potential PET-MAD began 18 scans and 40 guesses with the bonds half made, and refined the lowest, which it also tried at 24 other places. Another learned potential climbed from 32 copies of the lowest tops. DFT tried 3 of the lowest paths, and a lower one may exist. Moves between sites and conformers are taken to be faster than the step. One calculator jumped between all these structures, which is the likely cause of any warning on its trajectory's energy.", "known_errors": ["Against 15 barriers of small molecules on Ru, Rh, Ir and NiAl, derived from measurements (three are those of functionals that match molecular beams, one of them RPBE), the mean absolute error was 0.41 eV (46% of the mean size) in rev-vdW-DF2, 0.50 (55%) in r²SCAN+rVV10, 0.35 (39%) in optB88-vdW and 0.16 (18%) in RPBE. On average rev-vdW-DF2 put the 7 from the gas 0.56 eV (77%) too low, the 5 splittings on the surface 0.29 eV (31%) too low and the 3 recombinations 0.28 eV (22%) too high. In rev-vdW-DF2, 29 differences between them of over 0.2 eV (0.87 on average) were 58% off, and 86% had the right sign. So rev-vdW-DF2 missed our pass mark (0.2 eV and 25%, with differences under 50% off and 85% right in sign). RPBE met it. Trends between faces are barely tested. No measured case had a halogen, a precursor or a large ligand, or was on Mo or a silicide.", "In all 26 whole reactions that were checked against tabulated enthalpies (of metal halides, carbonyls and RuO₄), all four methods put the way from the gaseous precursor to the film too far uphill, by a mean 1.6 to 1.9 eV a molecule (47% to 57% of the mean size). Their spread doesn't show this error, and how it's shared among the steps is unknown.", "A random 162 steps were searched again on PET-MAD alone, about three times as hard and from another seed. In rev-vdW-DF2 its top was over 0.1 eV lower (about 14% of a typical barrier) in 24, and that much higher in 11. Only 10 of the lower ones were converged saddles that lead to the products, and those were at most 0.5 eV lower.", "As a test of the program alone, VASP made r²SCAN+rVV10 single points on the same structures for 1099 steps of smaller fragments without spin. Its barriers differed from our DFT code's by a mean 0.004 eV (0.6% of their mean size), and by at most 0.03."], "outcome": "The top is a saddle that was converged on DFT's forces, with a negative curvature along its mode. DFT relaxations from its two sides gave the structures before and after it. Those could stop at 0.05 eV/Å, so either may be a shelf and no true minimum.", "top_above_the_reactants_eV": {"rev-vdW-DF2": 1.26, "r²SCAN+rVV10": 1.37, "optB88-vdW": 1.35, "RPBE": 1.32, "range": "0.11 eV, 8% of their mean size (0.11 eV without RPBE)"}, "reaction_energy_eV": {"rev-vdW-DF2": 0.2, "r²SCAN+rVV10": 0.38, "optB88-vdW": 0.25, "RPBE": -0.03, "range": "0.41 eV, 191% of their mean size (0.18 eV without RPBE)", "signs": "too near zero to tell"}, "rates": {"about": "By transition-state theory, at kT/h over the highest in free energy of the top and the two sides, with no tunnelling, diffusion or count of equivalent paths. Where two fragments meet, a constant is per site, and is to be multiplied by both coverages. The adsorbate's atoms vibrate harmonically on a rigid slab, with imaginary modes and those under 50 cm⁻¹ raised to that, which understates the entropy of what is loosely bound.", "°C": [200, 300, 400], "forward": {"rev-vdW-DF2_zero_point_change_to_the_top_eV": -0.21, "rev-vdW-DF2_prefactor_over_the_top_at_300_°C_per_s": "9.5e+12", "log10_rate_constant_per_s": {"rev-vdW-DF2": [1.8, 3.8, 5.2], "r²SCAN+rVV10": [0.6, 2.8, 4.4], "optB88-vdW": [0.8, 3.0, 4.6], "RPBE": [1.1, 3.2, 4.8], "range": [1.2, 1.0, 0.8], "range_without_RPBE": [1.2, 1.0, 0.8]}}, "backward": {"rev-vdW-DF2_zero_point_change_to_the_top_eV": -0.05, "rev-vdW-DF2_prefactor_over_the_top_at_300_°C_per_s": "3.7e+12", "log10_rate_constant_per_s": {"rev-vdW-DF2": [1.9, 3.8, 5.1], "r²SCAN+rVV10": [2.6, 4.3, 5.6], "optB88-vdW": [1.5, 3.4, 4.8], "RPBE": [-1.2, 1.2, 2.9], "range": [3.8, 3.1, 2.7], "range_without_RPBE": [1.1, 0.9, 0.8]}}}, "in_rev-vdW-DF2": {"apart": {"Mo(NH)(CO)*": "Mo to 4 Mo and 1 N; C to 1 Mo; O to 1 Mo; N to 2 Mo", "MoN(CO)*": "Mo to 4 Mo; C to 1 Mo; N to 1 Mo", "H*": "H to 4 Mo"}, "along_the_path": {"before": {"eV_against_the_top_on_the_structures_mesh": -1.03, "parting_N4–H5_Å": 1.03, "bonded": "Mo to 4 Mo and 1 N; C to 1 Mo; O to 1 Mo; N to 2 Mo"}, "top": {"eV_against_the_top_on_the_structures_mesh": 0.0, "parting_N4–H5_Å": 1.41, "bonded": "Mo to 4 Mo and 1 N; C to 1 Mo; O to 1 Mo; N to 2 Mo; H to 2 Mo"}, "after": {"eV_against_the_top_on_the_structures_mesh": -0.58, "parting_N4–H5_Å": 2.32, "bonded": "Mo to 4 Mo and 1 N; C to 1 Mo; O to 1 Mo; N to 2 Mo; H to 2 Mo"}}, "at_the_top": {"bonds_to_the_slab_Å": {"Mo1–N(s)": [1.99], "Mo1–Mo(s)": [2.65, 2.7, 3.08, 3.13], "C2–Mo(s)": [2.2], "O3–Mo(s)": [2.19], "N4–Mo(s)": [2.07, 2.18], "H5–Mo(s)": [2.04, 2.08]}, "own_bonds_Å": {"Mo1–C2": 1.99, "C2–O3": 1.26, "Mo1–N4": 1.96}, "bader_charge_e": -1.09, "bader_charges_e": {"Mo1": 1.03, "C2": 0.2, "O3": -1.15, "N4": -1.17, "H5": -0.01}, "work_function_eV": {"clean": 4.15, "with_it": 4.23}, "d_band_centre_of_the_bonded_atoms_when_clean_eV": -0.32, "largest_move_of_a_slab_atom_Å": 0.36, "wavenumbers_cm-1": "1246i 115 132 162 239 274 304 358 410 417 485 519 631 857 1371", "structure_Å": "Mo1 0.00 0.00 1.57; C2 0.76 -1.84 1.57; O3 0.82 -3.08 1.75; N4 -1.91 0.37 1.31; H5 -3.11 1.00 0.93; Mo(s) 1.46 -1.06 -0.36; Mo(s) -1.71 1.88 -0.25; N(s) -0.02 0.52 -0.35; Mo(s) -1.75 -1.03 -0.20; Mo(s) 1.46 2.03 -0.23; Mo(s) 1.34 -3.91 -0.21; Mo(s) -4.56 1.91 -0.25"}}, "run_times": ["a search for a fragment's poses with the learned potential PET-MAD (113 atoms): 1,863 s on 16 vCPUs (Intel Xeon).", "a search for a step's saddles with the learned potential PET-MAD (113 atoms): 907 s on 16 vCPUs (AMD EPYC).", "rev-vdW-DF2 search for a saddle and its ends in our DFT code, with the learned potential PET-MAD choosing the steps (113 atoms): 2,304 s on 16 vCPUs (Intel Xeon).", "rev-vdW-DF2 relaxation of a slab in our DFT code (108 atoms): 56 s on 16 vCPUs (AMD EPYC).", "rev-vdW-DF2 single point on a slab in our DFT code, with a search for lower electronic states, 3 runs (108 to 113 atoms): 35 to 595 s each on 16 vCPUs (AMD EPYC, Intel Xeon).", "r²SCAN+rVV10 single point on a slab in our DFT code, with a search for lower electronic states, 2 runs (108 to 113 atoms): 332 to 1,328 s each on 16 vCPUs (Intel Xeon).", "optB88-vdW single point on a slab in our DFT code, with a search for lower electronic states, 2 runs (108 to 113 atoms): 247 to 255 s each on 16 vCPUs (Intel Xeon).", "RPBE single point on a slab in our DFT code, with a search for lower electronic states, 2 runs (108 to 113 atoms): 59 to 180 s each on 16 vCPUs (AMD EPYC, Intel Xeon).", "searches for saddles and their ends with a learned potential, and not DFT (113 atoms): 22 s on one shared H100.", "rev-vdW-DF2 force constants of an adsorbate by finite differences in our DFT code (113 atoms): 1,186 s on 16 vCPUs (Intel Xeon)."]}